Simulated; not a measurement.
{"formula": "Sr2VN3", "space_group": "C2/c", "property": "point defect", "of": {"defect": "S on N's site", "site": ["N", "8f", 0.2239, 0.3399, 0.3666]}, "method": {"name": "DD-RSH-CAM supercell at one k-point, with the atoms held where r²SCAN left them after a search in PBEsol, and corrected for its size", "program": "Our DFT code for the hybrid's energies, with VASP 6.6.1 for the search and the defect's orbitals, our DFT code for the band gap and the permittivities, and pydefect 0.10.1 for the correction", "known_error": "Seventeen donors' levels were 0.19 eV from measured ones on average, but the six deeper than 0.1 eV were 0.4 off and the worst 1.7. Those checks against measurement, and any on this hybrid's levels in the notes, took its energies from VASP, and weren't repeated with our DFT code's, which are used here."}, "notes": ["Only the nearest neighbours are listed, so longer bonds may be left out.", "The remaining notes are on the crystal's structure and ground state.", "The gap in r²SCAN is typically 20 to 30% too narrow, by our tests."], "caution": "Some of these results are doubtful; see the notes after them.", "structure": {"cell": {"a": 5.703, "b": 10.987, "c": 12.296, "beta": 90.75}, "sites": [["Sr", "8f", 0.2456, 0.1109, 0.4228], ["Sr", "8f", 0.2464, 0.1973, 0.8539], ["V", "8f", 0.2449, 0.4978, 0.3359], ["N", "4e", 0, 0.0237, 0.25], ["N", "4e", 0, 0.5516, 0.25], ["N", "8f", 0.2239, 0.3399, 0.3666], ["N", "8f", 0.2394, 0.0894, 0.0467]], "relaxed_in": "r²SCAN", "starting_structure": "a calculated one from the Materials Project"}, "values": {"host_band_gap_eV": 3.05, "stable_charges": [1, 0], "further_charges_may_be_stable": true, "transition_levels": [{"charges": "+1/0", "above_valence_band_eV": 1.9, "below_conduction_band_eV": 1.16}]}, "ground_state": {"method": "r²SCAN", "program": "our DFT code", "energy_above_hull_meV_per_atom": 0, "magnetic_order": "none"}, "notes_on_the_results": {"notes": ["Charges from +1 to −1 were calculated, in a supercell of 72 atoms whose images lie 10.2 Å apart. There, at one mean-value k-point, away from Γ, VASP relaxed eleven defect structures with PBEsol, and then, with r²SCAN, the best at each charge that the defect held. A relaxation stops, often at its first step in the second functional, once it is predicted to gain under 4 meV more in the first or 8 meV in the second, and that gain is counted. One that runs out of steps may have up to 50 meV left. The size correction (after Kumagai and Oba) uses a static permittivity of 15 to 25 by axis. Of three sites it is on the one that is lowest at a charge of +1, by 1.23 and 1.40 eV in PBEsol. Its other charges were started only there, and on another site its levels may differ. Of the four sites that N has, only three were calculated.", "VASP then ran DD-RSH-CAM on three of the defect's structures and on the perfect cell, with the atoms held. Those are the states that were stable in r²SCAN or might become so, and the hybrid hasn't tested any other charge. The valence-band top is the perfect cell's highest level, moved by r²SCAN's step from its k-point to the true top, and the gap of 3.1 eV is DD-RSH-CAM's by our DFT code. DD-RSH-CAM's share of exact exchange falls from 100% at short range to 16% at long range, which is the inverse of the crystal's electronic permittivity, and is half way between at 0.4 Å. Where a band edge is made of d levels whose shell isn't full, DD-RSH-CAM's gap can be far too wide: by 1 to 3 eV in the monoxides from MnO to NiO (Liu et al., 2020, J. Phys.: Condens. Matter 32, 015502). In our tests it is 0.7 eV too wide in TiO₂, whose shell is empty, and in LiCoO₂, whose cobalt has no moment, it is 6.5 eV where HSE06 gives 4.2. Our DFT code then ran each of VASP's DD-RSH-CAM supercells again, with its own PAW files, starting from VASP's spins, and sought no other spin. The hybrid's energies and forces, the potentials for its size corrections and the perfect cell's levels are all our DFT code's. VASP's runs give only the shapes and heights of the defect's orbitals, which decide whether a state counts, and the atoms' shares of the spin.", "As the Fermi level rises through the gap, the defect's charge goes from +1 to 0. (+1/0) lies 1.90 eV above the valence-band top and 1.16 eV below the conduction-band bottom. No negative state was found to be stable in the gap (but no starting structure put a second electron into the first one's distortion).", "Counting from the valence-band top, the study from r²SCAN's energies, in HSE06's gap of 2.5 eV, has (+1/0) at 2.03 eV. That puts (+1/0) 0.50 eV below HSE06's conduction-band bottom. That study's energy at a charge of 0 isn't plain r²SCAN's, whose self-interaction tends to spread a carrier. The trapped electron's energy is taken from its orbital, as calculated in the same structure without that carrier. That study's figures are by VASP.", "At a charge of +1, it has 1 V at 2.24 Å and 5 Sr at 2.71 to 3.13 Å, where N had 1 V at 1.78 Å and 5 Sr at 2.61 to 3.01 Å. At a charge of 0, with one unpaired electron and 79% of the atoms' spin on one V, it has 1 V at 2.25 Å and 5 Sr at 2.69 to 3.05 Å, where N had 1 V at 1.78 Å and 5 Sr at 2.61 to 3.01 Å.", "At a charge of 0, DD-RSH-CAM leaves a force of 1.2 eV/Å, net of any in the perfect cell, on an atom, so that state might gain up to some tenths of an eV by relaxing. With self-interaction taken out, the study in r²SCAN traps an electron 0.50 eV from the conduction-band bottom, at a charge of 0. Methods can differ by half an eV or more on such a carrier, even on one structure.", "At a charge of −1 the extra electrons spread widely from each of the search's usual starting structures that settled in PBEsol, whose conduction band lies too low. So three distorted starting structures were relaxed again at a k-point where that band lies 0.28 eV higher. None gave a settled structure with those electrons localised in the gap. A DX centre isn't ruled out."]}, "run_times": {"this_property": ["Our DFT code, r²SCAN DFPT permittivity and Born charges with their ground state (24 atoms, 48 k-points, further k-points of its own for the field's response): 57 s on 16 vCPUs (AMD EPYC).", "Our DFT code, RPA@r²SCAN dielectric matrix at one q-point with its ground state (24 atoms, 3 k-points, 1,607 empty bands, 150 eV screening cutoff): 56 s on 16 vCPUs (AMD EPYC).", "Our DFT code, DD-RSH-CAM single point (24 atoms, 30 k-points): 1.7 min on 16 vCPUs (AMD EPYC).", "Our DFT code, DD-RSH-CAM's screened stand-in single point with band energies (24 atoms, 30 k-points, bands at 5 k-points): 4.5 min on 16 vCPUs (AMD EPYC).", "Our DFT code, r²SCAN single point (24 atoms, 30 k-points): 16 s on 4 vCPUs (AMD EPYC).", "Our DFT code, HSE06 single point with band energies (24 atoms, 30 k-points, bands at 5 k-points): 4.6 min on 16 vCPUs (AMD EPYC).", "Our DFT code, r²SCAN single point with band energies (24 atoms, 75 k-points, bands at 4 k-points): 12 s on 16 vCPUs (AMD EPYC).", "Our DFT code, r²SCAN DFPT Γ-point phonons, permittivity and Born charges with their ground state (24 atoms, 48 k-points, further k-points of its own for the field's response): 99 s on 16 vCPUs (AMD EPYC).", "pydefect, finite-size charge corrections, 15 runs: 2 to 4 s each on 4 vCPUs (AMD EPYC), summing to 37 s.", "Our DFT code, DD-RSH-CAM single point of a supercell, 4 runs (72 atoms, 1 k-point): from 5.2 min to 41 min (spin-polarised) on 4 vCPUs (Intel Xeon), summing to 64 min.", "Its runs, timed or not, include those on the perfect crystal, and the semilocal search for the defect's structures."]}}